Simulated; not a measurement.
{"formula": "TlCdNpCl6", "space_group": "P-31c", "property": "refractive index and optical absorption", "method": {"name": "r²SCAN+rVV10 by independent particles, moved to HSE06's gap, without excitons, local fields, phonons or spin–orbit coupling", "program": "dft", "known_error": "We have no test on magnets, and in our tests on 54 other crystals with direct gaps over 1.2 eV, it missed the refractive index measured below the gap by 3% on average."}, "notes": ["Spin–orbit coupling, which is left out, splits a partly filled f shell, and may change the gap and this spectrum markedly.", "The onsets share the error of HSE06's gap. We have no test on such magnets, and in our tests on four magnetic dioxides of actinides HSE06 missed the measured gap by 0.3 eV on average.", "Coordinates of k are in the reciprocal axes of the conventional cell.", "The remaining notes are on the crystal's structure and ground state.", "A partly filled 5f shell has several states in r²SCAN, and a calculation can end in one that is up to 0.1 eV per atom above the lowest, with another gap and another ranking of the magnetic orders.", "The ground state's moments on neptunium are the spins alone, without the orbital moments that spin–orbit coupling brings. The real moments on neptunium, and their order, may be quite different, or they may vanish.", "r²SCAN puts the filled 5f levels of neptunium too high and the empty ones too low, so the real gap may be much wider than r²SCAN's, as it was by 1.5 to 2 eV in our tests of three dioxides.", "With spin–orbit coupling a gap in r²SCAN+rVV10 is usually too narrow, so it needn't be nearer the real one than the gap without.", "r²SCAN+rVV10 can choose the wrong magnetic order, or give one to a crystal that really has none."], "caution": "Some of these results are doubtful; see the notes after them.", "values": {"refractive_index_at_long_wavelengths": 1.79, "electronic_permittivity": 3.2, "refractive_index_at_589_nm": 1.83, "refractive_index_at_589_nm_by_polarisation": {"across c": 1.84, "along c": 1.8}, "birefringence_at_long_wavelengths": 0.046, "birefringence_at_589_nm": 0.058, "abbe_number": 29, "onset_of_direct_absorption_at_1_per_μm_eV": 3.48, "onset_above_band_gap_eV": 0.13, "onset_of_direct_absorption_at_10_per_μm_eV": 4.11, "direct_absorption_at_589_nm_per_μm": 0, "efficiency_of_an_ideal_solar_cell_0.5_μm_thick_by_direct_absorption_percent": 1.0}, "structure": {"cell": {"a": 7.036, "c": 13.1}, "sites": [["Tl", "2b", 0, 0, 0], ["Cd", "2c", "1/3", "2/3", 0.25], ["Np", "2d", "2/3", "1/3", 0.25], ["Cl", "12i", 0.0124, 0.3799, 0.1333]], "relaxed_in": "r²SCAN+rVV10", "starting_structure": "a calculated one from the Alexandria database"}, "ground_state": {"method": "r²SCAN+rVV10", "program": "dft", "energy_above_hull_meV_per_atom": 88, "magnetic_order": "ferromagnetic", "kind_of_order_is_decided_in_this_method": false}, "notes_on_the_results": {"notes": ["Every transition is moved up by 1.45 eV, which makes the least direct gap 3.36 eV, as in HSE06. That is also its band gap, to within 0.02 eV.", "The transition across r²SCAN+rVV10's least direct gap, at a point near k = (0.12, 0.1, 0.19), is forbidden or nearly so: its Kane energy 2|p|²/m is under 0.01 eV. No transition at that point up to 3.0 eV higher has a mean Kane energy of 1 eV.", "Some polarisation reaches 1 per μm at 3.38 eV, and at 4.12 eV all of them do, a spread of 0.74 eV. By axis, it is first reached at 3.47 eV across c and 4.12 eV along c. In between, the strongest absorption falls back to 0.59 per μm, at 3.43 eV.", "Up to 10 eV, the mean ε₂, smoothed by 0.1 eV, has peaks of 0.66 at 4.1 eV, 0.95 at 4.9 eV, 4.2 at 7.2 eV and 4.9 at 8.6 eV.", "In a magnet one shift for all transitions is crude, and those within an ion's own shell, which colour many such crystals, are missing. Its magnetic order, with its orbitals, has less symmetry than the given structure, and so adds to any difference between polarisations. Domains, or warmth, would average that part out. With Tl and Np, spin–orbit coupling could lower the edge by anything from almost nothing to about 1.2 eV, and no value from this spectrum is corrected for that. If p, d or f levels of Tl and Np form a band edge, spin–orbit coupling mixes them, which can brighten a weak or forbidden transition, though not one that parity forbids, and can shrink the spread between polarisations. r²SCAN+rVV10 misplaces the f levels of Np, so the transitions from or to them are unreliable.", "The order of its spins splits polarisations that the given structure makes alike, so the spread of the onsets is unsure, and the birefringence may owe something to that order.", "The remaining notes are on the crystal's structure and ground state.", "The magnetic order is undecided, since the lowest states are too close to rank with confidence.", "A distortion to a lower symmetry strains the crystal by up to 1.3% and shifts atoms by up to 0.05 Å, which is averaged out in the structure that is given."]}, "run_times": {"this_property": ["HSE06 single point with band energies, 2 runs (18 atoms, 18 k-points, bands at 9 k-points, spin-polarised): 8.0 to 14 min each on 32 vCPUs (Intel Xeon).", "PBEsol+U single point, 2 runs (18 atoms, 6 k-points, spin-polarised): 17 s to 7.1 min each on 4 vCPUs (Intel Xeon).", "PBEsol+U search for the lowest filling of the orbitals (18 atoms, 6 k-points, spin-polarised, light settings): 3.9 min on 4 vCPUs (Intel Xeon).", "r²SCAN+rVV10 single point with independent-particle optics, 2 runs (18 atoms, 96 k-points, spin-polarised): 6.7 min (1 k-point for the optics, 59 empty bands) and 54 min (122 empty bands, k·p interpolation between the k-points) on 16 vCPUs (Intel Xeon).", "Together these used 29 vCPU-hours."]}}